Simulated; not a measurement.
{"formula": "Na2NiPuO6", "space_group": "P2_1/c", "property": "band gap", "method": {"name": "HSE06, without phonons or spin–orbit coupling", "program": "dft", "known_error": "We have no test on such magnets, and in our tests on four magnetic dioxides of actinides HSE06 missed the measured gap by 0.3 eV on average."}, "notes": ["The least direct gap is taken within one spin.", "HSE06's band edges were sought on its k-mesh, at points where the ground state's bands lie at or near their edges, and where its own levels pointed to a narrower gap. So a place that symmetry doesn't fix is usually taken from those bands, and is only rough.", "HSE06 can hold up moments and open a false gap in a compound that is really a metal, as many with one d electron or a mixed valence are.", "Spin–orbit coupling, which is left out, splits a partly filled f shell, and may change this gap markedly.", "Coordinates of k are in the reciprocal axes of the conventional cell.", "The remaining notes are on the crystal's structure and ground state.", "A partly filled 5f shell has several states in r²SCAN, and a calculation can end in one that is up to 0.1 eV per atom above the lowest, with another gap and another ranking of the magnetic orders.", "r²SCAN puts the filled 5f levels of plutonium too high and the empty ones too low, so the real gap may be much wider than r²SCAN's, as it was by 1.5 to 2 eV in our tests of three dioxides.", "r²SCAN+U can choose the wrong magnetic order, or give one to a crystal that really has none."], "caution": "The crystal's structure or ground state is in some doubt; see the notes after the results.", "structure": {"cell": {"a": 5.492, "b": 5.464, "c": 9.415, "beta": 125.82}, "sites": [["Na", "4e", 0.2422, 0.0325, 0.7458], ["Ni", "2a", 0, 0, 0], ["Pu", "2d", 0.5, 0, 0.5], ["O", "4e", 0.1609, 0.2212, 0.4591], ["O", "4e", 0.2571, 0.722, 0.4568], ["O", "4e", 0.3195, 0.0232, 0.2412]], "relaxed_in": "r²SCAN+U (U = 2.4 eV on Ni)", "starting_structure": "a calculated one from the Alexandria database"}, "values": {"band_gap_eV": 1.33, "gap_type": "indirect", "valence_top_at": "zone-boundary point k = (0.5, 0, −1)", "conduction_bottom_at": "near k = (0.25, 0.25, −0.75)", "least_direct_gap_eV": 1.37, "least_direct_gap_at": "zone-boundary point k = (0.5, 0, −1)", "band_gap_with_spin_orbit_eV": null, "sizes_of_the_largest_moments_within_atomic_spheres_μB": {"Pu": 1.36, "Ni": 0.94, "O": 0.12}}, "ground_state": {"method": "r²SCAN+U", "program": "dft", "energy_above_hull_meV_per_atom": 77, "band_gap_eV": 0.38, "band_gap_with_spin_orbit_eV": 0.34, "magnetic_order": "ferromagnetic", "kind_of_order_is_decided_in_this_method": false}, "notes_on_the_results": {"notes": ["Both edges belong to the majority spin.", "HSE06 with spin–orbit coupling isn't set up here for magnets. The change that the coupling makes in r²SCAN+U would leave a gap of 1.29 eV, but what it does to this partly filled shell there needn't hold in HSE06.", "The remaining notes are on the crystal's structure and ground state.", "The ground state's moments on plutonium are the spins alone, without the orbital moments that spin–orbit coupling brings. The real moments on plutonium, and their order, may be quite different, or they may vanish.", "The magnetic order is undecided, since the lowest states are too close to rank with confidence.", "The gap depends on the order: in r²SCAN+U and on the same k-points, another state, with opposed spins and no net moment, has a gap that is 0.18 eV wider."]}, "run_times": {"this_property": ["HSE06 single point with band energies, 2 runs (20 atoms, 32 k-points, bands at 3 k-points, spin-polarised): 5.4 to 5.5 min each on 16 vCPUs (Intel Xeon).", "PBEsol+U single point, 6 runs (20 atoms, 12 k-points, spin-polarised): 18 to 24 s each on 4 vCPUs (Intel Xeon), summing to 2.2 min.", "PBEsol+U search for the lowest filling of the orbitals (20 atoms, 12 k-points, spin-polarised, light settings): 51 s on 4 vCPUs (Intel Xeon).", "Together these used 3.1 vCPU-hours."]}}